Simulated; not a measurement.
{"material": "amorphous SiO₂/largely crystalline HfO₂ with an oxide layer of 75% Tc and 25% Na", "family": "dipole layers between amorphous silica and largely crystalline hafnia", "design": {"dopant": "Na", "codopant": "Tc", "share": 75}, "added_cations_1e14_per_cm2": {"Na": 1.81, "Tc": 5.44}, "method": "Learned potentials made this structure. NEP89 quenched the two films, and PET-MAD relaxed them, and then, with every mass set to 25 u, melted the middle of the stack at 5000 K, held it at 3200 K for 4.5 ps, cooled it to 1400 K in 9 ps and then to 100 K, and relaxed it. r²SCAN at 500 eV (PAW, Γ point, dipole correction) then relaxed it for up to 12 steps, towards 0.12 eV/Å. Atoms tagged 0 stayed where the potentials put them, and those tagged 2 moved as one body. The undoped stacks' and crystalline oxides' values were calculated beforehand in the DFT code, with the same PAW files. A threshold shift is the vacuum step of a blank, which is the same stack with a layer of HfO₂, less this stack's. In trials with Tc alone, no chain of bonds joined the silica to the hafnia in 8 of 11 cells. The shift of such a cell is that of two separate faces with the oxide between them, and not of a bonded gate stack.", "check_against_measurements": "This method missed its check: for six elements, differences between mean shifts were 0.32 V off, where 0.25 was allowed and predicting no change gives 0.44. That supports a large change's direction, and not its size. The other quantities are unchecked. No measured shift was compared for Na. No measured shift was compared for Tc.", "limits": "There is no silicon channel, gate metal or fixed charge, and the layer was put at the interface by hand. The potentials have no explicit long-range electrostatics. PET-MAD's energies favour large dipoles more than r²SCAN's do, so it probably exaggerates differences between layers. The slab's free faces can set its gap. The melt's height is fixed by an assumed volume for each oxide, which the added thickness mostly repeats.", "note": "This is one small glass. Its step scatters from glass to glass by 0.6 to 1.2 V, depending on the layer, so only the mean of many is a prediction. A state's shares are as the DFT code divides it among the atoms, and another division would give other shares.", "zero_of_the_shifts": "The blank only adds HfO₂ to HfO₂, which should shift nothing, yet its vacuum step lies 0.26 ± 0.05 V from that of the stack with no layer, for an unknown cause. So the zero of these shifts is unsure by about that much, and those from the blank were mostly more negative than the measured ones.", "r2SCAN": {"vacuum_step_hafnia_less_silica_eV": -1.216, "slab_gap_eV": 1.087, "highest_filled_state_shares": {"O": 0.96, "Si": 0.0, "Hf": 0.04, "Tc": 0.0, "Na": 0.0}, "lowest_empty_state_shares": {"O": 0.48, "Si": 0.0, "Hf": 0.03, "Tc": 0.49, "Na": 0.0}, "threshold_shift_V": -0.406, "largest_force_left_eV_per_angstrom": 0.085, "dopants": {"Na": {"effective_coordination_number": 4.92, "oxygen_bond_angstrom": 2.373, "share_of_its_oxygens_on_Si": 0.0, "share_of_its_oxygens_on_Hf": 0.82}, "Tc": {"effective_coordination_number": 3.89, "oxygen_bond_angstrom": 1.715, "share_of_its_oxygens_on_Si": 0.0, "share_of_its_oxygens_on_Hf": 0.42}}, "Si_O_Si_bridges": 48, "oxygens_on_one_Si": 0, "O_O_bonds": 0}, "structure_from_the_learned_potentials": {"cell_angstrom": [10.5, 10.5, 31.0], "elements": "O Si O Si O O O Si Si Si Si O O O O O O O Si O O O O O O O O Si Si O O O Si Si Si Si O O O O O Si O Si Si O O Si O O O Si Si Si O O Si O O O O O O O O O O Si Si O O Si O O O O Hf O Hf O Hf O O O O O O O Hf O O O O Hf O Hf Hf Hf Hf Hf O O O O O O O O Hf Hf O O O O O O O O Hf Hf O O Hf O Hf O O Hf O Hf O Hf O O Hf O Hf O Hf Hf O Hf O O O O O O Tc Tc O O O Tc O Tc O O O O Tc O Na O O O O O O O O O Tc Na", "tags": "111000110111011110001100110111010010110011110001111000000001000001000001122112111111121221121221221122221211112111222112122222222112112122121122111111111111111111111111111111", "positions_angstrom": [[8.351, 5.443, 11.917], [3.462, 2.248, 11.847], [6.508, 2.336, 9.869], [8.991, 2.382, 6.216], [5.299, 9.043, 7.115], [9.316, 6.219, 5.13], [2.435, 1.199, 12.573], [8.899, 0.835, 11.352], [4.609, 7.704, 7.698], [2.137, 4.852, 11.227], [6.378, 2.398, 11.499], [1.782, 0.134, 10.237], [9.418, 9.768, 7.478], [10.391, 1.34, 11.786], [7.153, 5.286, 9.62], [2.988, 6.269, 11.2], [4.376, 5.158, 9.362], [3.86, 3.095, 8.004], [1.38, 1.75, 6.575], [6.755, 5.609, 5.123], [2.972, 3.776, 12.139], [4.508, 7.706, 9.333], [10.026, 8.776, 5.129], [5.055, 3.831, 5.864], [6.313, 3.956, 11.859], [8.766, 1.078, 9.751], [8.08, 2.36, 7.57], [4.393, 6.442, 10.36], [9.804, 5.819, 11.302], [10.012, 7.298, 11.897], [10.437, 7.407, 7.328], [7.673, 1.601, 12.095], [5.292, 5.45, 5.796], [2.692, 6.386, 6.147], [2.718, 0.993, 9.255], [8.342, 5.941, 8.756], [5.679, 6.413, 11.362], [9.689, 5.716, 9.673], [0.071, 2.704, 6.489], [8.96, 0.892, 5.512], [1.984, 4.339, 9.676], [1.263, 0.441, 11.743], [0.615, 4.99, 11.778], [10.129, 8.778, 11.35], [9.948, 10.167, 5.98], [8.339, 5.241, 7.315], [8.464, 3.611, 5.297], [7.508, 1.544, 8.85], [8.833, 9.731, 11.626], [0.846, 9.449, 12.204], [5.0, 1.848, 12.174], [4.161, 2.634, 6.482], [5.199, 0.071, 7.63], [8.218, 5.172, 5.696], [0.951, 0.298, 5.977], [2.693, 2.35, 5.81], [10.4, 7.28, 5.697], [2.547, 5.174, 7.24], [3.906, 0.121, 8.609], [10.335, 8.698, 9.729], [8.208, 7.57, 8.597], [5.4, 6.366, 7.163], [3.919, 6.022, 5.113], [6.625, 0.3, 8.338], [1.715, 1.569, 8.139], [3.352, 2.091, 10.248], [4.995, 1.237, 6.504], [9.597, 8.398, 8.328], [3.162, 4.442, 8.568], [3.12, 7.67, 7.041], [1.366, 6.71, 5.296], [6.882, 5.309, 11.228], [0.494, 9.21, 16.695], [1.743, 9.709, 25.883], [1.744, 6.211, 25.887], [5.868, 0.26, 15.276], [6.512, 4.395, 21.585], [1.741, 2.708, 25.883], [6.513, 9.854, 20.237], [10.472, 6.367, 22.192], [4.45, 6.802, 18.441], [2.438, 2.452, 18.679], [2.624, 7.377, 17.617], [5.508, 6.15, 22.226], [8.011, 6.379, 16.572], [4.148, 4.461, 23.874], [2.931, 5.49, 15.209], [9.397, 4.467, 23.872], [2.893, 7.96, 25.459], [5.176, 9.712, 21.974], [8.184, 2.952, 21.584], [9.401, 7.959, 23.874], [2.46, 8.14, 21.371], [2.89, 0.959, 25.456], [6.668, 0.962, 24.07], [1.512, 2.507, 20.434], [0.307, 9.709, 24.354], [5.558, 6.211, 24.358], [4.337, 7.66, 21.516], [9.104, 7.994, 21.741], [9.394, 0.966, 23.871], [1.423, 4.461, 24.069], [9.434, 9.713, 25.822], [9.432, 2.714, 25.823], [8.1, 5.666, 21.447], [9.436, 6.211, 25.829], [5.226, 1.067, 19.969], [9.356, 6.076, 18.908], [1.368, 9.637, 20.803], [9.711, 4.468, 21.726], [6.672, 4.462, 24.067], [0.419, 6.593, 15.982], [0.165, 2.597, 22.254], [5.048, 3.814, 15.025], [4.144, 0.96, 23.873], [6.995, 6.21, 25.886], [4.185, 9.712, 25.831], [0.002, 1.012, 20.223], [4.303, 1.216, 21.79], [8.139, 0.961, 25.455], [3.454, 2.945, 20.947], [4.185, 6.208, 25.827], [8.144, 7.96, 25.457], [1.428, 7.96, 24.067], [2.89, 4.458, 25.457], [6.991, 2.713, 25.884], [6.675, 7.959, 24.069], [5.554, 2.712, 24.357], [6.994, 9.71, 25.884], [9.055, 1.072, 21.667], [8.206, 0.33, 19.666], [5.556, 9.71, 24.358], [2.411, 0.72, 21.406], [10.439, 9.696, 22.278], [0.305, 2.711, 24.354], [5.03, 8.382, 19.681], [8.142, 4.461, 25.457], [1.419, 0.96, 24.067], [9.894, 10.108, 18.604], [0.307, 6.212, 24.357], [5.619, 2.665, 22.324], [4.388, 2.904, 19.113], [4.15, 7.966, 23.876], [4.181, 2.71, 25.826], [4.114, 4.655, 17.664], [7.847, 2.898, 16.185], [8.593, 8.612, 17.79], [5.294, 7.184, 16.351], [9.163, 2.877, 17.241], [6.795, 6.984, 15.437], [6.304, 9.96, 17.923], [3.724, 10.097, 16.841], [5.102, 2.0, 17.33], [3.683, 4.169, 15.927], [0.587, 4.255, 20.297], [5.266, 0.316, 16.833], [7.305, 8.455, 14.816], [1.382, 9.971, 18.86], [2.643, 2.83, 15.833], [7.64, 7.978, 20.124], [8.086, 7.083, 18.533], [6.472, 6.348, 18.546], [1.819, 0.99, 17.035], [8.628, 3.347, 18.771], [2.305, 8.239, 14.873], [10.166, 8.518, 20.103], [3.74, 6.216, 20.107], [10.345, 3.957, 16.714], [5.786, 4.089, 19.838], [7.872, 9.797, 21.891], [9.898, 1.213, 17.316], [6.593, 5.908, 14.171], [1.488, 7.847, 16.278], [1.42, 6.347, 20.168]]}, "structure_after_r2SCAN": {"cell_angstrom": [10.5, 10.5, 31.0], "elements": "O Si O Si O O O Si Si Si Si O O O O O O O Si O O O O O O O O Si Si O O O Si Si Si Si O O O O O Si O Si Si O O Si O O O Si Si Si O O Si O O O O O O O O O O Si Si O O Si O O O O Hf O Hf O Hf O O O O O O O Hf O O O O Hf O Hf Hf Hf Hf Hf O O O O O O O O Hf Hf O O O O O O O O Hf Hf O O Hf O Hf O O Hf O Hf O Hf O O Hf O Hf O Hf Hf O Hf O O O O O O Tc Tc O O O Tc O Tc O O O O Tc O Na O O O O O O O O O Tc Na", "tags": "111000110111011110001100110111010010110011110001111000000001000001000001122112111111121221121221221122221211112111222112122222222112112122121122111111111111111111111111111111", "positions_angstrom": [[8.346, 5.389, 11.909], [3.448, 2.241, 11.839], [6.492, 2.335, 9.863], [8.991, 2.382, 6.216], [5.299, 9.043, 7.115], [9.316, 6.219, 5.13], [2.423, 1.186, 12.556], [8.885, 0.844, 11.346], [4.609, 7.704, 7.698], [2.137, 4.858, 11.225], [6.36, 2.402, 11.492], [1.775, 0.119, 10.23], [9.418, 9.768, 7.478], [10.382, 1.332, 11.777], [7.15, 5.284, 9.611], [2.995, 6.268, 11.201], [4.376, 5.159, 9.362], [3.86, 3.095, 8.004], [1.38, 1.75, 6.575], [6.755, 5.609, 5.123], [2.955, 3.767, 12.135], [4.504, 7.708, 9.329], [10.026, 8.776, 5.129], [5.055, 3.831, 5.864], [6.274, 3.961, 11.84], [8.758, 1.089, 9.748], [8.08, 2.36, 7.57], [4.394, 6.444, 10.356], [9.791, 5.816, 11.305], [9.928, 7.304, 11.899], [10.437, 7.407, 7.328], [7.668, 1.625, 12.085], [5.292, 5.45, 5.796], [2.692, 6.386, 6.147], [2.711, 0.984, 9.252], [8.342, 5.941, 8.756], [5.689, 6.425, 11.342], [9.686, 5.716, 9.676], [0.071, 2.704, 6.489], [8.96, 0.892, 5.512], [1.985, 4.338, 9.678], [1.25, 0.426, 11.73], [0.622, 5.024, 11.782], [10.095, 8.778, 11.346], [9.948, 10.167, 5.98], [8.339, 5.241, 7.315], [8.464, 3.611, 5.297], [7.501, 1.55, 8.847], [8.806, 9.74, 11.616], [0.821, 9.438, 12.197], [4.986, 1.847, 12.173], [4.161, 2.634, 6.482], [5.199, 0.071, 7.63], [8.218, 5.172, 5.696], [0.951, 0.298, 5.977], [2.693, 2.35, 5.81], [10.4, 7.28, 5.697], [2.547, 5.174, 7.24], [3.906, 0.121, 8.609], [10.329, 8.691, 9.732], [8.208, 7.57, 8.597], [5.4, 6.366, 7.163], [3.919, 6.022, 5.113], [6.625, 0.3, 8.338], [1.715, 1.569, 8.139], [3.34, 2.085, 10.243], [4.995, 1.237, 6.504], [9.597, 8.398, 8.328], [3.162, 4.442, 8.568], [3.12, 7.67, 7.041], [1.366, 6.71, 5.296], [6.875, 5.304, 11.218], [0.555, 9.281, 16.662], [1.716, 9.767, 25.879], [1.717, 6.27, 25.883], [5.986, 0.504, 15.252], [6.493, 4.464, 21.598], [1.715, 2.767, 25.879], [6.473, 9.968, 20.195], [10.46, 6.432, 22.177], [4.458, 6.848, 18.43], [2.449, 2.542, 18.672], [2.688, 7.501, 17.581], [5.499, 6.218, 22.215], [7.98, 6.576, 16.413], [4.121, 4.52, 23.869], [3.049, 5.576, 15.136], [9.371, 4.525, 23.868], [2.867, 8.018, 25.454], [5.16, 9.779, 21.953], [8.177, 3.001, 21.556], [9.375, 8.017, 23.87], [2.473, 8.227, 21.36], [2.864, 1.018, 25.452], [6.642, 1.02, 24.066], [1.498, 2.564, 20.421], [0.281, 9.768, 24.35], [5.532, 6.269, 24.354], [4.344, 7.738, 21.52], [9.137, 8.07, 21.746], [9.368, 1.024, 23.867], [1.396, 4.52, 24.065], [9.408, 9.772, 25.818], [9.406, 2.772, 25.819], [8.092, 5.716, 21.402], [9.409, 6.269, 25.825], [5.222, 1.143, 19.973], [9.333, 6.13, 18.77], [1.371, 9.705, 20.78], [9.695, 4.523, 21.722], [6.646, 4.521, 24.063], [0.555, 6.667, 15.893], [0.152, 2.649, 22.239], [5.218, 3.946, 15.088], [4.118, 1.019, 23.869], [6.968, 6.269, 25.882], [4.158, 9.77, 25.827], [-0.016, 1.064, 20.208], [4.274, 1.276, 21.799], [8.113, 1.02, 25.451], [3.426, 3.01, 20.958], [4.158, 6.267, 25.822], [8.118, 8.018, 25.453], [1.401, 8.019, 24.063], [2.864, 4.517, 25.453], [6.965, 2.771, 25.88], [6.648, 8.018, 24.065], [5.528, 2.77, 24.353], [6.967, 9.768, 25.88], [9.053, 1.131, 21.669], [8.206, 0.353, 19.62], [5.529, 9.768, 24.354], [2.386, 0.788, 21.408], [10.43, 9.751, 22.263], [0.278, 2.77, 24.35], [5.126, 8.404, 19.676], [8.116, 4.52, 25.453], [1.392, 1.019, 24.062], [9.924, 10.196, 18.58], [0.28, 6.27, 24.353], [5.595, 2.724, 22.312], [4.378, 2.996, 19.141], [4.123, 8.025, 23.872], [4.155, 2.769, 25.822], [4.11, 4.758, 17.649], [7.879, 2.782, 15.93], [8.626, 8.673, 17.707], [5.286, 7.327, 16.322], [9.12, 2.903, 17.063], [6.735, 7.184, 15.326], [6.279, 10.057, 17.88], [3.756, 10.302, 16.686], [5.165, 2.135, 17.36], [3.784, 4.266, 15.888], [0.557, 4.309, 20.282], [5.31, 0.48, 16.773], [7.192, 8.686, 14.737], [1.406, 10.088, 18.844], [2.78, 2.904, 15.761], [7.686, 8.004, 20.045], [8.083, 7.192, 18.487], [6.531, 6.377, 18.419], [1.835, 1.119, 16.993], [8.484, 3.413, 18.542], [2.417, 8.372, 14.837], [10.173, 8.593, 20.078], [3.728, 6.312, 20.091], [10.286, 3.996, 16.536], [5.738, 4.231, 19.853], [7.855, 9.834, 21.846], [9.924, 1.279, 17.276], [6.518, 6.13, 14.048], [1.575, 7.951, 16.216], [1.437, 6.39, 20.234]]}, "run_times": ["melt and quench of 2 cells with the learned potential PET-MAD, 64 runs (174 atoms): 2,402 to 5,936 s each on 4 vCPUs (AMD EPYC, Intel Xeon).", "r²SCAN relaxation, 128 runs (174 atoms): 200 to 1,229 s each on 16 vCPUs (AMD EPYC, Intel Xeon).", "HSE06 single point, 3 runs (174 atoms): 1,116 to 1,695 s each on 16 vCPUs (Intel Xeon)."]}